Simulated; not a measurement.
{"formula": "KIrH2Cl8", "space_group": "P-1", "property": "altermagnetism and spin splitting", "method": {"name": "r²SCAN+rVV10", "program": "dft", "known_error": "Its classing of a given order agreed with a second analysis for all 137 antiferromagnets in our tests, so it is as sure as the calculated order and structure."}, "notes": ["In the calculated order, spins are opposed in all of the Ir–Ir pairs at 5.90 Å and in none at 6.16 Å. The real crystal's pattern can be another.", "The values leave out spin–orbit coupling.", "The remaining notes are on the crystal's structure and ground state.", "Without a U, the gap in r²SCAN+rVV10 of a compound with moments on an open d shell can be several times too narrow.", "The magnetic orders were compared without spin–orbit coupling, which is strong on Ir, and can change which is lowest.", "r²SCAN+rVV10 can choose the wrong magnetic order, or give one to a crystal that really has none."], "caution": "The crystal's structure or ground state is in some doubt; see the notes after the results.", "values": {"is_altermagnet": false, "largest_spin_moment_within_a_sphere_μB": 0.85}, "structure": {"cell": {"a": 5.903, "b": 6.157, "c": 7.777, "alpha": 73.21, "beta": 80.48, "gamma": 82.06}, "sites": [["K", "1a", 0, 0, 0], ["Ir", "1g", 0, 0.5, 0.5], ["H", "2i", 0.3815, 0.1721, 0.2818], ["Cl", "2i", 0.0991, 0.5302, 0.7672], ["Cl", "2i", 0.3242, 0.6608, 0.3454], ["Cl", "2i", 0.202, 0.1401, 0.5523], ["Cl", "2i", 0.4528, 0.2124, 0.1081]], "relaxed_in": "r²SCAN+rVV10", "starting_structure": "a calculated one from the Alexandria database"}, "ground_state": {"method": "r²SCAN+rVV10", "program": "dft", "energy_above_hull_meV_per_atom": 18, "magnetic_order": "antiferromagnetic"}, "notes_on_the_results": {"notes": ["It isn't an altermagnet, since a translation takes one spin's atoms to the other's, which makes the two spins' bands the same at every k-point. None of the orders that were searched is one.", "The remaining notes are on the crystal's structure and ground state.", "The crystal's relaxation moved far from the starting structure.", "The crystal's strongest bonds, judged by their lengths, formed chains before its relaxation, and now form a three-dimensional network.", "By the formula's charges, its Ir has four 5d electrons, and in an octahedron spin–orbit coupling usually leaves such an ion with no moment (J = 0). So the real crystal may well have no moments on Ir, and no order of them. In our tests K₂OsBr₆ and Ba₂YIrO₆ kept their moments even with the coupling, though both are really non-magnetic (Warzanowski et al., doi:10.1103/PhysRevB.108.125120, 2023; and Hammerath et al., arXiv:1707.06027, 2017)."]}}